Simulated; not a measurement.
{"formula": "TlNiTc2O8", "space_group": "C2/m", "property": "band gap", "method": {"name": "HSE06, without phonons or spin–orbit coupling", "program": "dft", "known_error": "In our tests HSE06 and r²SCAN disagreed on which magnets are half-metals, as on Co₂MnSi and Co₂FeSi, and we have no test of one spin's gap against measurement."}, "notes": ["HSE06 exaggerates a metal's splitting of the spins, and can make a half-metal of one that really has no such gap, or no moments.", "The calculation keeps the crystal's symmetry, so it could miss a gap that needs orbitals or charges to order, or atoms to pair.", "Spin–orbit coupling, which is left out, can open a gap in a partly filled 4d or 5d shell.", "An atomic sphere holds only a third to three quarters of a 4d or 5d ion's spin.", "The remaining notes are on the crystal's structure and ground state.", "r²SCAN+U can choose the wrong magnetic order, or give one to a crystal that really has none."], "caution": "The crystal's structure or ground state is in some doubt; see the notes after the results.", "values": {"band_gap_eV": 0.0, "gap_of_one_spin_eV": 3.96, "sizes_of_the_largest_moments_within_atomic_spheres_μB": {"Ni": 1.66, "Tc": 0.2}}, "structure": {"cell": {"a": 8.817, "b": 5.719, "c": 7.913, "beta": 96.16}, "sites": [["Tl", "2a", 0, 0, 0], ["Ni", "2c", 0, 0, 0.5], ["Tc", "4i", 0.3797, 0, 0.7053], ["O", "4i", 0.227, 0, 0.5478], ["O", "4i", 0.3143, 0, 0.9019], ["O", "8j", 0.0093, 0.2493, 0.3153]], "relaxed_in": "r²SCAN+U (U = 2.4 eV on Ni)", "starting_structure": "a calculated one from the Alexandria database"}, "ground_state": {"method": "r²SCAN+U", "program": "dft", "energy_above_hull_meV_per_atom": 57, "band_gap_eV": 0.0, "band_gap_with_spin_orbit_eV": 0.0, "magnetic_order": "ferromagnetic"}, "notes_on_the_results": {"notes": ["It is a half-metal in HSE06: the majority spin has a gap of 3.96 eV, with the Fermi level about 3.1 eV above the gap's lower edge.", "In r²SCAN+U it is a half-metal too.", "The remaining notes are on the crystal's structure and ground state.", "The ground state's Fermi level lies about 0.3 eV above a gap of about 2.5 eV, with 1 electron between them for every 12 atoms.", "The crystal comes out as a metal with its U, which suits insulators: a U favours moments, and an order of charges or orbitals that would open a gap can be missed."]}, "run_times": {"this_property": ["HSE06 single point with band energies, 2 runs (12 atoms, 75 k-points, bands at 15 k-points, spin-polarised): 38 to 93 s each on 16 vCPUs.", "PBEsol+U single point, 2 runs (12 atoms, 18 k-points, spin-polarised): 10 to 11 s each on 4 vCPUs (Intel Xeon).", "PBEsol+U search for the lowest filling of the orbitals (12 atoms, 18 k-points, spin-polarised, light settings): 60 s on 4 vCPUs (Intel Xeon).", "Together these used 40 vCPU-minutes."]}}